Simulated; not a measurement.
{"formula": "V(SO4)2", "space_group": "C2/m", "property": "electric field gradients and quadrupole couplings", "method": {"name": "r²SCAN+U+rVV10 (U = 1 eV on V)", "program": "dft", "known_error": "In our tests on 74 crystals, none a known magnet or with a U, 83 quadrupole couplings lay typically 10% from the measured ones, but small ones can be far off, and in four salts with nearly degenerate d orbitals Fe's Mössbauer splittings were mostly 1.6 to 3 times too large."}, "notes": ["The gradients are for atoms at rest. Vzz is the tensor's principal value of largest size. A coupling is the size of eQVzz/h, for the isotope's tabulated quadrupole moment Q (Stone, IAEA, INDC(NDS)-0833, 2021). A site's number counts its element's sites in the structure's order.", "The gradients are those of the magnetic state, whose order, uneven filling of the orbitals or slight distortion can give a site a gradient or an asymmetry that the structure's symmetry forbids. Where it makes a site's atoms differ, the largest is given. An NQR line leaves out the hyperfine field of that order, which would split it.", "The remaining notes are on the crystal's structure and ground state.", "r²SCAN+U+rVV10 can choose the wrong magnetic order, or give one to a crystal that really has none.", "A U can give moments to a compound with one d electron that really has none, as it does the metal SrVO₃, and VO₂, whose ions really pair."], "caution": "The crystal's structure or ground state is in some doubt; see the notes after the results.", "values": {"sites": {"V": {"Vzz_1e21_V_per_m2": 7.89, "asymmetry": 0.31, "Vzz_axis": "towards a neighbouring O", "isotope": "51V", "quadrupole_coupling_size_MHz": 9.92, "highest_NQR_line_MHz": 2.1}, "S": {"Vzz_1e21_V_per_m2": -5.54, "asymmetry": 0.28, "isotope": "33S", "quadrupole_coupling_size_MHz": 9.29, "highest_NQR_line_MHz": 4.71}, "O1": {"Vzz_1e21_V_per_m2": 14.0, "asymmetry": 0.06, "isotope": "17O", "quadrupole_coupling_size_MHz": 8.66, "highest_NQR_line_MHz": 2.6}, "O2": {"Vzz_1e21_V_per_m2": 11.1, "asymmetry": 0.23, "isotope": "17O", "quadrupole_coupling_size_MHz": 6.9, "highest_NQR_line_MHz": 2.05}, "O3": {"Vzz_1e21_V_per_m2": 11.8, "asymmetry": 0.33, "isotope": "17O", "quadrupole_coupling_size_MHz": 7.29, "highest_NQR_line_MHz": 2.14}}}, "structure": {"cell": {"a": 9.191, "b": 6.614, "c": 4.558, "beta": 99.3}, "sites": [["V", "2a", 0, 0, 0], ["S", "4i", 0.1989, 0, 0.6601], ["O", "4i", 0.1552, 0, 0.3265], ["O", "4i", 0.3542, 0, 0.7375], ["O", "8j", 0.1191, 0.1747, 0.7811]], "relaxed_in": "r²SCAN+U+rVV10 (U = 1 eV on V)", "starting_structure": "a calculated one from the Alexandria database"}, "ground_state": {"method": "r²SCAN+U+rVV10", "program": "dft", "energy_above_hull_meV_per_atom": 70, "magnetic_order": "ferromagnetic", "kind_of_order_is_decided_in_this_method": false}, "notes_on_the_results": {"notes": ["By Löwdin's projections, V's d orbitals hold 3.09 electrons, and dxy + dx²−y² − (dxz + dyz)/2 − dz² is +0.61, with z along the axis of Vzz. These counts move charge from anions to cations, so they compare only between sites with like neighbours, and to about 0.03 electron. A positive imbalance makes Vzz more positive, but uneven p orbitals, which aren't counted, often outweigh it.", "The remaining notes are on the crystal's structure and ground state.", "The crystal lies 70 meV per atom above another structure of this formula, one from the Materials Project in space group Pbca.", "The magnetic order is undecided, since the lowest states are too close to rank with confidence.", "The gap depends on the order: in r²SCAN+U+rVV10 and on the same k-points, another state, with opposed spins and no net moment, has a gap that is 0.22 eV wider.", "The electrons with a U may settle in several states, and this is the lowest that a search found in this cell."]}, "run_times": {"this_property": ["r²SCAN+U+rVV10 single point with electric field gradients (11 atoms, 288 k-points, spin-polarised): 19 s on 16 vCPUs (AMD EPYC).", "r²SCAN+U+rVV10 single point (11 atoms, 288 k-points, spin-polarised): 21 s on 16 vCPUs (Intel Xeon).", "Together these used 11 vCPU-minutes."]}}